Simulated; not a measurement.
{"what": "The least recoil energy that knocks H off a surface, as in sputtering and in the ion step of plasma atomic layer etching", "surface": "Si₀.₅Ge₀.₅(100)-(2×1), with one H on each dimer atom, then modified (added HF: 4 in the cell, or 3.3 per nm²)", "kick": "It's given to the H atom, along the outward normal.", "series": "Other records change the material, its ending, the modifier, its coverage, the kicked atoms or the angle.", "method": "Born–Oppenheimer molecular dynamics in plane-wave PAW DFT, with r²SCAN in VASP, a cutoff of 400 eV and no dipole correction. It has a shifted 2×2 mesh, Gaussian smearing of 0.08 eV, whose free energy it follows, and the PAW files F, Ge, H and Si.", "search": "The kicked atoms are given one common velocity, and the rest start still, at 0 K. Velocity Verlet moves them on VASP's forces, with no thermostat and a time step that keeps each move under about 0.1 Å. As bonds stretch, the electrons are solved again from spin-polarised starts, and a lower state is taken. A trial near the threshold then goes back to about where that state became the lower. The energy that it still gains is added to the outward motion of the kicked atoms and their ligands. A trial ends once the leading atom has turned back, or has come clear, with whatever it carries, by 2.5 Å more than the covalent radii's sum and at least 4 Å, or by 0.8 Å less once it's over the whole slab and pulled by under 0.2 eV/Å. One that does neither in 1.6 ps or 700 steps, or that nears the slab's next image, counts as not leaving. One that is clear counts as leaving if it has energy to spare. That is its kinetic energy along the normal, less the binding that remains and the numerical drift of the total energy, of which a hot molecule, or one with atoms that weren't kicked, is charged only its rise's share. The binding comes from the slab and the fragment calculated apart, each neutral and as it stands. Kicks are tried until one that takes it off and one that doesn't lie within 6%. That assumes that a stronger kick never does less, which can fail where the atom runs into others or can take them with it. Where that seemed likely, a weaker kick was tried too.", "limits": "This is one site and one direction, and counts only the first flight. What leaves is taken to be neutral, and the electrons stay in their lowest state that was found. Their total spin is free to change, which a real flight may be too quick for, and would then cost more. There are no vibrations, which would spread the threshold, and no spin–orbit coupling, which would lower it for a heavy open-shell atom. It isn't the ion energy at which sputtering begins, since an ion passes on only part of its energy, and that has to be turned outwards.", "check_against_measurements": "Three thresholds in r²SCAN were checked against electron-beam damage. A threshold's largest part is the energy to free an atom, which was checked by 24 elements' cohesive energies, without zero-point or spin–orbit terms. In r²SCAN those are a mean of 0.36 eV (6%) off, and the differences between elements 0.51 eV (25%), of which 94% have the right sign. The three thresholds meet the marks that were set beforehand, and those differences miss theirs, of 20%. Neither check has a surface of this sort, so it's unchecked.", "slab": "F₄Ge₂₈H₂₈Si₂₈, over 122 Å². The slab was cut from the bulk crystal, with 7 atomic layers and an H-capped back. The lowest 2 layers and their H are held. Of the surface before its modification: The alloy is one random arrangement, with each layer half Ge and every dimer Si–Ge, whereas Ge gathers at a real face. The modified layer is the lowest, in r²SCAN+rVV10 in our DFT code, of those that learned potentials proposed after 6,158 trial structures. A plasma leaves a layer that is less ordered, and often thicker. Its lattice is r²SCAN+rVV10's, from our DFT code. Its free atoms were relaxed in r²SCAN in VASP, to a largest force of 0.03 eV/Å.", "threshold_in_r²SCAN": {"eV": 3.27, "between_eV": [3.181, 3.356], "found": "as the middle of those two kicks, to within 2.7%", "the_H_leaves_just_above_it_as": "H", "ratio_to_the_frozen_removal_energy": 1.02}, "the_kicked_atoms": {"about": "In r²SCAN, before the kick. Bonds are judged by distance, up to 1.25 times the covalent radii's sum, but none is counted between a compound's cations, and only one for an H on a non-metal. Bader's charges scatter by about 0.1 e between like atoms, and divide a bond between the host's own atoms unreliably.", "kicked_mass_Da": 1.0, "depth_of_the_H_under_the_highest_atom_Å": 1.79, "bonds_to_the_rest_Å": {"H–Ge": [1.53]}, "Bader_charges_e": {"the_kicked_H": -0.24, "mean_of_the_atoms_that_hold_it": {"Ge": 0.14}}, "the_slab's_gap_on_these_k_points_eV": 1.88}, "frozen_removal_energy": {"about": "The energy to take the kicked atoms far away with every atom frozen, theirs and the slab's, as single points on the r²SCAN structure. The slab and the free atoms are each neutral, and each the lowest that a few starting spins led to. The other methods start from r²SCAN's electronic states, and only rVV10 has long-range dispersion. Nothing relaxes, so it's more than a desorption energy.", "eV": {"r²SCAN": 3.19, "r²SCAN+rVV10": 3.21, "PBEsol": 3.19, "RPBE": 2.97, "HSE06": 3.17}, "the_methods": "agree that it costs energy", "spread_eV": 0.24, "spread_%_of_r²SCAN's": 7.6, "moments_in_r²SCAN_μB": {"free H": 1, "the slab that is left": 1.0}}, "trials_in_r²SCAN": [{"kick_eV": 3.181, "outcome": "the H turned back", "after_fs": 46, "steps_calculated": 42, "highest_rise_Å": 2.19, "gained_by_changes_of_spin_state_eV": 0.03, "drift_of_the_total_energy_%_of_the_kick": -0.1}, {"kick_eV": 3.356, "outcome": "H leaves", "after_fs": 30, "steps_calculated": 34, "highest_rise_Å": 2.8, "kinetic_energy_along_the_normal_eV": 0.12, "binding_that_remains_eV": 0.02, "spare_eV": 0.09, "gained_by_changes_of_spin_state_eV": 0.04, "drift_of_the_total_energy_%_of_the_kick": 0.1}, {"kick_eV": 4.77, "outcome": "H leaves", "after_fs": 13, "steps_calculated": 31, "highest_rise_Å": 2.66, "kinetic_energy_along_the_normal_eV": 1.57, "binding_that_remains_eV": 0.03, "spare_eV": 1.53, "gained_by_changes_of_spin_state_eV": 0.01, "drift_of_the_total_energy_%_of_the_kick": 0.1}], "the_slowest_flight_that_left": {"about": "In r²SCAN, after the kick of 3.356 eV. The rise, the kinetic energy and the pull are along the normal, for the centre of mass of the kicked atoms with any ligands that hung on them, less any that have broken away. Their moment is that within the PAW spheres, which hold only part of it.", "columns": ["fs", "rise_Å", "kinetic_energy_eV", "the_cell's_potential_energy_eV", "pull_back_eV_per_Å", "moment_μB"], "rows": [[2.25, 0.53, 2.3, 1.06, 2.78, 0.0], [5.28, 1.05, 0.97, 2.36, 2.23, 0.0], [9.82, 1.56, 0.44, 2.86, 0.68, 0.33], [16.24, 2.04, 0.22, 3.07, 0.27, 0.36], [24.46, 2.51, 0.14, 3.15, 0.1, 0.38]], "hardest_pull_eV_per_Å": 2.78, "at_a_rise_of_Å": 0.53, "as_H_comes_clear": {"angle_from_the_normal_deg": 33, "kinetic_energy_of_its_sideways_motion_eV": 0.05, "kinetic_energy_of_the_slab_eV": 0.02, "largest_move_of_an_atom_of_the_slab_Å": 0.06}}, "least_energy_of_a_particle_that_could_give_the_kick": {"about": "By the kinematics of one elastic head-on collision, from the r²SCAN threshold. They hold only for one direct hit from behind the atom, as by an electron that has crossed a thin foil, and aren't thresholds for a plasma's ions.", "an_ion_eV": {"He": 5.08, "Ne": 18.0, "Ar": 34.0, "Kr": 69.6, "Xe": 108.0}, "an_electron_keV": 1.5}, "tests_of_the_method": {"The frozen removal energy in r²SCAN on a Γ-centred 3×3 mesh": {"eV": 3.19, "difference_eV": 0.0, "difference_%": 0.0}, "The frozen removal energy in r²SCAN with harder or semicore PAW files at 600 eV": {"eV": 3.2, "difference_eV": 0.01, "difference_%": 0.2}}, "structure": {"about": "In Å, with atoms counted from 0.", "cell": [[11.067, 0.0, 0.0], [0.0, 11.067, 0.0], [0.0, 0.0, 26.4]], "symbols": ["Si", "Si", "Ge", "Si", "Ge", "Si", "Ge", "Ge", "Ge", "Si", "Ge", "Si", "Si", "Si", "Ge", "Ge", "H", "H", "H", "H", "H", "H", "H", "H", "H", "H", "H", "H", "H", "H", "H", "H", "Si", "Ge", "Ge", "Si", "Ge", "Si", "Si", "Ge", "Si", "Ge", "Si", "Ge", "Si", "Ge", "Ge", "Si", "Ge", "Si", "Si", "Ge", "Si", "Ge", "Ge", "Si", "Ge", "Si", "Si", "Ge", "Ge", "Ge", "Si", "Si", "Si", "Ge", "Si", "Ge", "Si", "Ge", "Si", "Ge", "H", "H", "H", "F", "H", "F", "H", "H", "H", "F", "H", "H", "H", "H", "F", "H"], "positions": [[8.3, 5.533, 2.959], [0.0, 8.3, 2.959], [8.3, 0.0, 2.959], [0.0, 2.767, 2.959], [2.767, 5.533, 2.959], [5.533, 8.3, 2.959], [2.767, 0.0, 2.959], [5.533, 2.767, 2.959], [9.683, 4.15, 4.343], [1.383, 6.917, 4.343], [9.683, 9.683, 4.343], [1.383, 1.383, 4.343], [4.15, 4.15, 4.343], [6.917, 6.917, 4.343], [4.15, 9.683, 4.343], [6.917, 1.383, 4.343], [7.483, 4.721, 2.046], [9.133, 6.326, 2.044], [0.831, 9.102, 2.049], [10.237, 7.505, 2.044], [7.467, 10.225, 2.018], [9.121, 0.841, 2.006], [10.257, 1.954, 2.036], [0.807, 3.582, 2.037], [3.584, 6.371, 2.0], [1.93, 4.685, 2.029], [6.342, 9.119, 2.042], [4.724, 7.488, 2.036], [1.928, 10.234, 2.017], [3.598, 0.842, 2.015], [6.372, 3.599, 2.017], [4.704, 1.916, 2.021], [0.029, 5.539, 5.702], [2.723, 8.288, 5.751], [11.074, 0.024, 5.764], [2.746, 2.793, 5.669], [5.547, 5.533, 5.726], [8.275, 8.277, 5.695], [5.532, 11.067, 5.706], [8.334, 2.753, 5.789], [1.375, 4.147, 7.052], [4.147, 6.92, 7.184], [1.362, 9.681, 7.126], [4.135, 1.393, 7.046], [6.967, 4.191, 7.099], [9.663, 6.896, 7.083], [6.891, 9.662, 7.093], [9.73, 1.398, 7.194], [2.73, 5.464, 8.551], [5.523, 8.324, 8.559], [2.76, 11.03, 8.401], [5.585, 2.821, 8.427], [8.28, 5.533, 8.501], [11.026, 8.317, 8.528], [8.31, 11.047, 8.53], [0.095, 2.775, 8.473], [4.193, 4.085, 9.951], [6.873, 6.876, 9.843], [4.122, 9.758, 9.846], [6.86, 1.374, 9.91], [9.737, 4.15, 9.852], [1.371, 6.937, 9.961], [9.58, 9.606, 9.927], [1.52, 1.397, 9.772], [5.394, 5.697, 11.21], [8.079, 8.345, 11.25], [5.009, 0.457, 11.115], [8.328, 2.753, 11.274], [11.128, 5.459, 11.275], [2.535, 8.647, 11.245], [-1.649, 12.624, 13.009], [3.285, 2.19, 11.173], [10.373, 10.421, 10.876], [7.457, 3.726, 12.093], [5.37, 11.12, 12.502], [-0.071, 12.497, 12.889], [8.784, 7.627, 12.408], [-1.919, 13.327, 14.406], [1.449, 9.692, 11.576], [7.042, 9.311, 11.853], [0.612, 11.65, 10.605], [-2.202, 11.138, 13.144], [10.376, 6.095, 12.384], [2.874, 2.496, 12.619], [4.397, 6.691, 11.673], [3.102, 8.163, 12.587], [12.145, 4.424, 11.996], [6.041, 5.151, 12.427]], "held_atoms": [0, 1, 2, 3, 4, 5, 6, 7, 8, 9, 10, 11, 12, 13, 14, 15, 16, 17, 18, 19, 20, 21, 22, 23, 24, 25, 26, 27, 28, 29, 30, 31], "kicked_atoms": [83], "direction_of_the_kick": [0, 0, 1], "moves_of_over_0.2_Å_by_the_end_of_the_trial_at_3.356_eV": {"H 83": [0.68, -0.49, 2.8]}}, "run_times": ["r²SCAN relaxation in VASP (88 atoms): 722 s on 32 vCPUs (AMD EPYC).", "single point in VASP (r²SCAN), 8 runs (87 to 88 atoms): 68 to 899 s each on 32 vCPUs (AMD EPYC, Intel Xeon).", "single points of a free atom or molecule in VASP, in several spin states (r²SCAN), 2 runs (1 atoms): 19 to 30 s each on 16 vCPUs (AMD EPYC, Intel Xeon).", "a leg of a r²SCAN trajectory in VASP, 3 runs (88 atoms): 2,640 to 3,895 s each on 32 vCPUs (AMD EPYC, Intel Xeon).", "single points in VASP (r²SCAN, r²SCAN+rVV10, PBEsol, RPBE), 2 runs (87 to 88 atoms): 142 to 380 s each on 32 vCPUs (AMD EPYC, Intel Xeon).", "single points of a free atom or molecule in VASP, in several spin states (r²SCAN, r²SCAN+rVV10, PBEsol, RPBE) (1 atoms): 44 s on 16 vCPUs (Intel Xeon).", "r²SCAN single point in VASP, with Bader's charges by critic2 (88 atoms): 105 s on 32 vCPUs (Intel Xeon).", "single points in VASP (r²SCAN, HSE06), 2 runs (87 to 88 atoms): 1,118 to 2,386 s each on 32 vCPUs (AMD EPYC, Intel Xeon).", "single points of a free atom or molecule in VASP, in several spin states (r²SCAN, HSE06) (1 atoms): 64 s on 16 vCPUs (AMD EPYC)."]}